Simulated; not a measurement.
{"formula": "VSi2", "space_group": "P6_422", "property": "core-level shift in X-ray photoemission", "of": {"line": "Si 2p", "reference": "silicon, in space group 227"}, "method": {"name": "r²SCAN without spin–orbit coupling, with a core electron lifted to the Fermi level on one atom in a supercell of 54 atoms, and the valence electrons relaxed (ΔSCF). Our own script subtracts the reference crystal's result", "program": "VASP 6.6.1, with our DFT code and pydefect 0.10.1 for a charged supercell's images", "known_error": "Our only tests on magnets were ten lines of Fe, Co, Ni, NiO, Co₃Sn₂S₂, CuBi₂O₄ and VN (to which r²SCAN gives moments), of which divalent Cu's lay 1.5 eV below the measured one, and the others from 0.7 below to 0.4 above, while in ionic oxides without moments most lines were about 1 eV too high."}, "notes": ["The reference is counted from its valence band's top, so the shift is higher than it would be from its Fermi level, by up to its gap. The reference's hole is corrected for its periodic images, and that is subtracted with it.", "A positive shift is a higher binding energy than the reference's. The initial-state part is from the level's depth in the ground state, and the screening part is positive where the hole is screened less well than in the reference. Satellites, vibrations and surfaces are left out.", "The level's depth is from the crystal's own cell, and the screening part from two runs of the supercell with the same settings, with the hole and without. There the hole's atom is a species of its own, and the others may have softer PAW files.", "The reference was calculated at its measured structure."], "caution": "The crystal's structure or ground state is in some doubt; see the notes after the results.", "values": {"binding_energy_from_the_fermi_level_eV": 99.1, "binding_energy_shift_eV": 0.31, "initial_state_part_eV": 0.59, "screening_part_eV": -0.28, "counted_from": "the Fermi level", "reference_counted_from": "the valence band's top"}, "structure": {"cell": {"a": 4.53, "c": 6.325}, "sites": [["V", "3c", 0.5, 0, 0], ["Si", "6i", 0.1626, 0.3252, 0]], "relaxed_in": "r²SCAN", "starting_structure": "a measured one from the Crystallography Open Database"}, "ground_state": {"method": "r²SCAN", "program": "our DFT code", "energy_above_hull_meV_per_atom": 0, "magnetic_order": "ferromagnetic", "kind_of_order_is_decided_in_this_method": false}, "notes_on_the_results": {"notes": ["The spins were started in the crystal's ferromagnetic order. The reference, silicon, is calculated with no moments allowed, so any shift includes what the moments themselves do.", "The remaining notes are on the crystal's structure and ground state.", "The magnetic order is undecided, since the lowest states are too close to rank with confidence. DFT often gives a metal weak moments that the real one lacks, so this one's may not be real."]}, "run_times": {"this_property": ["Our DFT code, r²SCAN DFPT permittivity and Born charges with their ground state (2 atoms, 9×9×9 k-mesh, 9×9×9 k-mesh for the density and further k-points of its own for the field's response): 3 s on 4 vCPUs (AMD EPYC).", "pydefect, image-charge correction: 2 s on 4 vCPUs (AMD EPYC).", "Its runs, timed or not, include those on its reference."]}}